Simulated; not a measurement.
{"material": "amorphous SiO₂/largely crystalline HfO₂ with an oxide layer of 50% Mg and 50% Sr", "family": "dipole layers between amorphous silica and largely crystalline hafnia", "design": {"dopant": "Mg", "codopant": "Sr", "share": 50}, "added_cations_1e14_per_cm2": {"Mg": 3.63, "Sr": 3.63}, "method": "Learned potentials made this structure. NEP89 quenched the two films, and PET-MAD relaxed them, and then, with every mass set to 25 u, melted the middle of the stack at 5000 K, held it at 3200 K for 4.5 ps, cooled it to 1400 K in 9 ps and then to 100 K, and relaxed it. r²SCAN at 500 eV (PAW, Γ point, dipole correction) then relaxed it for up to 12 steps, towards 0.12 eV/Å. Atoms tagged 0 stayed where the potentials put them, and those tagged 2 moved as one body. The undoped stacks' and crystalline oxides' values were calculated beforehand in the DFT code, with the same PAW files. A threshold shift is the vacuum step of a blank, which is the same stack with a layer of HfO₂, less this stack's.", "check_against_measurements": "This method missed its check: for six elements, differences between mean shifts were 0.32 V off, where 0.25 was allowed and predicting no change gives 0.44. That supports a large change's direction, and not its size. The other quantities are unchecked. Measured with Sr alone, in other stacks: the most negative of five caps of unknown dose (Kirsch et al., Applied Physics Letters, 2008), whose shifts were 0.25 to 0.6 V in size (Sivasubramani et al., VLSI Symposium 2007).", "limits": "There is no silicon channel, gate metal or fixed charge, and the layer was put at the interface by hand. The potentials have no explicit long-range electrostatics. PET-MAD's energies favour large dipoles more than r²SCAN's do, so it probably exaggerates differences between layers. The slab's free faces can set its gap. The melt's height is fixed by an assumed volume for each oxide, which the added thickness mostly repeats.", "note": "This is one small glass. Its step scatters from glass to glass by 0.6 to 1.2 V, depending on the layer, so only the mean of many is a prediction. A state's shares are as the DFT code divides it among the atoms, and another division would give other shares.", "zero_of_the_shifts": "The blank only adds HfO₂ to HfO₂, which should shift nothing, yet its vacuum step lies 0.26 ± 0.05 V from that of the stack with no layer, for an unknown cause. So the zero of these shifts is unsure by about that much, and those from the blank were mostly more negative than the measured ones.", "threshold_shift_of_all_cells_V": {"mean": -0.717, "standard_error": 0.08, "cells": 128, "mean_from_the_stack_with_no_layer": -0.452}, "r2SCAN": {"vacuum_step_hafnia_less_silica_eV": -2.103, "slab_gap_eV": 3.666, "highest_filled_state_shares": {"O": 0.95, "Si": 0.04, "Hf": 0.0, "Mg": 0.01, "Sr": 0.0}, "lowest_empty_state_shares": {"O": 0.39, "Si": 0.0, "Hf": 0.61, "Mg": 0.0, "Sr": 0.0}, "threshold_shift_V": 0.458, "largest_force_left_eV_per_angstrom": 0.101, "dopants": {"Mg": {"effective_coordination_number": 4.17, "oxygen_bond_angstrom": 2.017, "share_of_its_oxygens_on_Si": 0.8, "share_of_its_oxygens_on_Hf": 0.27}, "Sr": {"effective_coordination_number": 4.99, "oxygen_bond_angstrom": 2.539, "share_of_its_oxygens_on_Si": 0.29, "share_of_its_oxygens_on_Hf": 0.76}}, "Si_O_Si_bridges": 42, "oxygens_on_one_Si": 12, "O_O_bonds": 0}, "structure_from_the_learned_potentials": {"cell_angstrom": [10.5, 10.5, 28.0], "elements": "O Si Si O O Si Si O O Si O O Si O O O O O Si O O O O O O O O O Si O O Si O O O Si Si O O O Si O O O Si O O Si O O Si Si Si O Si O O O O Si O O Si Si Si O Si Si O O O O O O Hf O Hf Hf O O O O Hf Hf O Hf O O O O O O Hf Hf O O Hf Hf O O Hf O O Hf Hf O O O O Hf Hf O O Hf O O Hf O O O O O Hf O O Hf O Hf O Hf O O O O Hf O O O Hf O O O O Hf O O Mg O O Sr Sr O Sr Mg O Sr Mg O Mg O", "tags": "0111010000010110100011110101010100000000111101111010001110010101110110011122112221212211122212112211221222211112112111221212121112222212112211211111111111111111", "positions_angstrom": [[0.079, 10.281, 7.551], [8.238, 2.958, 11.272], [7.113, 5.64, 10.681], [0.989, 3.756, 9.736], [1.404, 2.57, 7.347], [6.6, 3.359, 8.985], [5.028, 10.358, 6.915], [2.867, 2.865, 5.237], [10.083, 4.404, 7.571], [9.795, 4.608, 5.959], [2.537, 8.238, 8.319], [7.973, 2.766, 9.694], [1.362, 2.436, 5.726], [8.766, 9.076, 11.972], [5.047, 0.303, 11.009], [9.0, 10.304, 5.392], [8.182, 6.874, 10.559], [5.268, 10.115, 8.494], [1.043, 3.939, 8.147], [8.203, 4.44, 5.608], [8.777, 9.171, 9.245], [5.728, 6.254, 11.353], [7.388, 1.751, 12.009], [0.863, 9.157, 10.025], [4.459, 1.349, 6.612], [1.182, 0.184, 11.992], [0.972, 0.906, 5.335], [4.226, 8.267, 10.355], [0.024, 10.211, 5.914], [0.852, 5.037, 12.083], [4.045, 9.175, 6.382], [5.917, 1.028, 12.247], [6.815, 3.069, 7.391], [0.403, 8.743, 5.392], [2.076, 5.134, 7.752], [9.358, 0.05, 8.603], [3.682, 5.298, 7.974], [0.218, 3.483, 5.199], [10.279, 6.094, 5.509], [7.656, 1.917, 5.272], [4.293, 6.664, 10.719], [0.963, 7.535, 12.796], [7.655, 4.457, 11.666], [2.083, 2.773, 11.901], [0.621, 7.326, 6.132], [3.918, 5.616, 9.55], [4.801, 2.101, 12.684], [5.222, 9.536, 10.0], [6.604, 8.921, 10.498], [2.228, 7.192, 5.922], [1.175, 0.325, 10.336], [4.264, 2.882, 6.083], [7.805, 0.562, 6.137], [8.265, 0.832, 7.682], [9.503, 1.903, 15.201], [5.294, 2.821, 9.7], [6.77, 5.008, 9.234], [6.435, 10.212, 6.133], [4.238, 3.925, 7.34], [1.504, 6.462, 11.736], [4.31, 6.599, 7.22], [1.197, 6.733, 10.151], [3.308, 7.849, 6.931], [0.805, 3.57, 11.345], [1.127, 7.891, 9.001], [10.176, 0.85, 9.786], [7.058, 3.302, 5.82], [8.13, 8.509, 10.593], [3.18, 6.437, 11.929], [5.545, 3.432, 5.204], [0.199, 7.421, 7.717], [9.818, 2.952, 11.653], [9.584, 7.245, 19.228], [4.346, 3.681, 19.138], [4.151, 3.724, 21.275], [0.269, 3.727, 22.75], [5.819, 8.981, 18.628], [3.117, 7.413, 17.344], [5.567, 5.479, 20.793], [3.037, 5.474, 20.987], [2.711, 0.223, 22.798], [5.596, 7.3, 14.884], [6.815, 1.973, 22.376], [10.489, 5.498, 18.612], [8.288, 5.474, 20.988], [6.816, 8.973, 22.376], [3.976, 5.508, 17.288], [2.081, 1.66, 17.863], [6.712, 7.142, 18.236], [7.96, 7.222, 22.8], [5.52, 3.727, 22.748], [5.564, 1.977, 20.79], [3.185, 3.509, 17.382], [1.566, 8.972, 22.377], [8.426, 7.836, 14.756], [9.488, 3.678, 19.076], [1.566, 5.473, 22.378], [4.152, 7.224, 21.277], [9.869, 0.266, 19.028], [4.472, 8.953, 17.056], [1.566, 1.973, 22.376], [0.27, 0.227, 22.749], [6.997, 9.228, 16.793], [9.403, 3.724, 21.276], [9.402, 7.226, 21.276], [0.269, 7.228, 22.752], [0.315, 1.978, 20.792], [9.794, 1.91, 16.91], [3.299, 0.393, 15.218], [7.09, 7.263, 16.058], [5.6, 5.462, 18.583], [3.038, 8.973, 20.988], [0.359, 1.917, 14.438], [8.092, 3.859, 17.022], [7.961, 0.223, 22.798], [3.456, 3.518, 15.468], [8.391, 0.104, 17.256], [6.657, 5.164, 16.527], [2.71, 7.221, 22.8], [3.037, 1.976, 20.987], [1.368, 4.037, 18.172], [8.287, 8.975, 20.988], [3.345, 0.214, 17.195], [2.712, 3.723, 22.801], [4.339, 7.284, 19.161], [9.401, 0.225, 21.275], [7.209, 1.899, 17.098], [5.939, 1.918, 18.732], [6.845, 3.825, 18.737], [4.151, 0.225, 21.275], [5.519, 0.228, 22.749], [0.317, 5.478, 20.793], [8.288, 1.975, 20.986], [5.519, 7.227, 22.751], [0.274, 8.809, 18.624], [0.316, 8.977, 20.792], [4.591, 1.914, 17.239], [1.229, 6.933, 17.899], [6.816, 5.473, 22.377], [5.566, 8.977, 20.793], [7.072, 0.131, 18.917], [2.68, 7.288, 15.428], [7.962, 3.723, 22.8], [0.334, 2.15, 18.631], [6.178, 10.41, 13.411], [4.477, 0.18, 19.103], [0.178, 9.059, 11.995], [8.637, 0.487, 15.124], [9.777, 9.095, 16.993], [5.483, 1.975, 15.038], [4.098, 8.956, 14.108], [2.08, 9.289, 17.929], [4.105, 5.492, 14.433], [7.957, 9.549, 13.827], [2.496, 0.932, 9.765], [0.138, 7.127, 15.304], [3.778, 2.104, 10.721], [8.493, 3.187, 15.129], [1.865, 1.506, 13.407], [9.424, 5.43, 16.932]]}, "structure_after_r2SCAN": {"cell_angstrom": [10.5, 10.5, 28.0], "elements": "O Si Si O O Si Si O O Si O O Si O O O O O Si O O O O O O O O O Si O O Si O O O Si Si O O O Si O O O Si O O Si O O Si Si Si O Si O O O O Si O O Si Si Si O Si Si O O O O O O Hf O Hf Hf O O O O Hf Hf O Hf O O O O O O Hf Hf O O Hf Hf O O Hf O O Hf Hf O O O O Hf Hf O O Hf O O Hf O O O O O Hf O O Hf O Hf O Hf O O O O Hf O O O Hf O O O O Hf O O Mg O O Sr Sr O Sr Mg O Sr Mg O Mg O", "tags": "0111010000010110100011110101010100000000111101111010001110010101110110011122112221212211122212112211221222211112112111221212121112222212112211211111111111111111", "positions_angstrom": [[0.079, 10.281, 7.551], [8.229, 2.936, 11.236], [7.078, 5.609, 10.666], [1.01, 3.759, 9.742], [1.404, 2.57, 7.347], [6.588, 3.35, 8.97], [5.028, 10.358, 6.915], [2.867, 2.865, 5.237], [10.083, 4.404, 7.571], [9.795, 4.608, 5.959], [2.537, 8.238, 8.319], [7.983, 2.79, 9.655], [1.362, 2.436, 5.726], [8.718, 9.03, 11.886], [4.973, 0.295, 10.916], [9.0, 10.304, 5.392], [8.147, 6.833, 10.502], [5.268, 10.115, 8.494], [1.043, 3.939, 8.147], [8.203, 4.44, 5.608], [8.766, 9.145, 9.186], [5.694, 6.235, 11.335], [7.402, 1.666, 11.9], [0.863, 9.167, 10.002], [4.459, 1.349, 6.612], [1.236, 0.227, 11.937], [0.972, 0.906, 5.335], [4.199, 8.252, 10.344], [0.024, 10.211, 5.914], [0.832, 5.068, 12.095], [4.045, 9.175, 6.382], [5.892, 1.014, 12.094], [6.815, 3.069, 7.391], [0.403, 8.743, 5.392], [2.076, 5.134, 7.752], [9.358, 0.05, 8.603], [3.682, 5.298, 7.974], [0.218, 3.483, 5.199], [10.279, 6.094, 5.509], [7.656, 1.917, 5.272], [4.273, 6.653, 10.687], [0.871, 7.606, 12.644], [7.617, 4.425, 11.65], [2.084, 2.822, 11.949], [0.621, 7.326, 6.132], [3.9, 5.587, 9.551], [4.847, 2.176, 12.508], [5.199, 9.51, 9.968], [6.577, 8.89, 10.455], [2.228, 7.192, 5.922], [1.182, 0.338, 10.301], [4.264, 2.882, 6.083], [7.805, 0.562, 6.137], [8.265, 0.832, 7.682], [9.133, 1.575, 14.835], [5.292, 2.787, 9.671], [6.719, 4.999, 9.216], [6.435, 10.212, 6.133], [4.238, 3.925, 7.34], [1.433, 6.498, 11.647], [4.31, 6.599, 7.22], [1.153, 6.704, 10.071], [3.308, 7.849, 6.931], [0.801, 3.574, 11.348], [1.114, 7.913, 8.979], [10.152, 0.839, 9.795], [7.058, 3.302, 5.82], [8.108, 8.463, 10.506], [3.113, 6.475, 11.864], [5.545, 3.432, 5.204], [0.199, 7.421, 7.717], [9.804, 2.985, 11.626], [9.17, 6.831, 18.747], [3.884, 3.255, 18.667], [3.7, 3.301, 20.792], [-0.182, 3.304, 22.266], [5.393, 8.535, 18.134], [2.717, 6.996, 16.839], [5.116, 5.056, 20.309], [2.586, 5.051, 20.504], [2.26, -0.2, 22.314], [5.173, 6.814, 14.526], [6.364, 1.55, 21.892], [10.086, 5.108, 18.141], [7.837, 5.051, 20.504], [6.365, 8.549, 21.892], [3.533, 5.032, 16.772], [1.646, 1.228, 17.393], [6.273, 6.687, 17.788], [7.509, 6.799, 22.316], [5.069, 3.304, 22.264], [5.113, 1.554, 20.306], [2.716, 3.074, 16.904], [1.115, 8.548, 21.894], [8.02, 7.381, 14.325], [9.047, 3.291, 18.613], [1.115, 5.05, 21.894], [3.701, 6.801, 20.793], [9.447, -0.163, 18.556], [4.068, 8.566, 16.538], [1.114, 1.55, 21.892], [-0.181, -0.196, 22.265], [6.637, 8.762, 16.355], [8.952, 3.301, 20.792], [8.951, 6.802, 20.792], [-0.182, 6.805, 22.268], [-0.136, 1.555, 20.308], [9.353, 1.62, 16.541], [2.834, 0.044, 14.76], [6.708, 6.76, 15.622], [5.149, 5.0, 18.091], [2.587, 8.55, 20.504], [0.024, 1.713, 14.16], [7.732, 3.406, 16.718], [7.51, -0.2, 22.315], [2.811, 2.982, 14.962], [8.007, -0.348, 16.858], [6.225, 4.647, 16.137], [2.259, 6.798, 22.316], [2.586, 1.552, 20.503], [0.945, 3.603, 17.767], [7.836, 8.551, 20.504], [2.927, -0.19, 16.705], [2.261, 3.3, 22.318], [3.899, 6.849, 18.657], [8.95, -0.198, 20.791], [6.832, 1.45, 16.742], [5.492, 1.463, 18.29], [6.403, 3.375, 18.348], [3.7, -0.198, 20.791], [5.068, -0.195, 22.265], [-0.134, 5.055, 20.31], [7.837, 1.552, 20.502], [5.068, 6.804, 22.267], [-0.111, 8.378, 18.14], [-0.135, 8.554, 20.308], [4.174, 1.527, 16.765], [0.836, 6.504, 17.419], [6.365, 5.05, 21.894], [5.115, 8.554, 20.309], [6.629, -0.332, 18.486], [2.291, 6.829, 14.957], [7.511, 3.3, 22.316], [-0.059, 1.755, 18.197], [6.012, 10.342, 13.234], [4.038, -0.235, 18.62], [0.106, 9.214, 12.016], [8.393, 0.1, 14.795], [9.391, 8.663, 16.532], [5.409, 1.815, 14.772], [3.742, 8.597, 13.697], [1.682, 8.856, 17.415], [3.664, 4.98, 13.96], [7.654, 9.215, 13.58], [2.467, 0.971, 9.682], [-0.249, 6.639, 14.765], [3.735, 2.108, 10.667], [8.004, 2.761, 14.757], [1.849, 1.538, 13.556], [8.991, 5.025, 16.487]]}, "run_times": ["melt and quench of 2 cells with the learned potential PET-MAD, 64 runs (160 atoms): 1,977 to 6,755 s each on 4 vCPUs (AMD EPYC, Intel Xeon).", "r²SCAN relaxation, 128 runs (160 atoms): 87 to 1,146 s each on 16 vCPUs (AMD EPYC, Intel Xeon).", "HSE06 single point, 4 runs (160 atoms): 406 to 487 s each on 16 vCPUs (AMD EPYC)."]}